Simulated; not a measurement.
{"formula": "Cs3Cu2I5", "space_group": "Pnma", "property": "a calculation that gave no result", "of": "the paramagnet's gap, local moments and mass enhancement, from its d electrons' repulsion", "method": {"name": "DFT+DMFT, starting from the crystal as relaxed in r²SCAN+rVV10", "program": "Quantum ESPRESSO 7.5", "settings": {"double_counting": "following", "bands": "pbesol", "kelvin": 600, "anion_u": true}, "in_general": "Dynamical mean-field theory solves open d shells' density–density repulsion by quantum Monte Carlo, without magnetic order, spin–orbit coupling or correlations between atoms. It starts from DFT, with a fixed U lowering anions' p levels. U is from linear response (±0.5 eV), and J 70% of the atom's. Gaps are mostly within 1 eV of measurement (Fe₂O₃'s is nearly doubled), γ within about threefold. Some Mott insulators stay metallic. This calculation starts from PBEsol's bands. In our tests its gaps on r²SCAN's and PBEsol's bands differed by up to about 0.8 eV, either way. On r²SCAN's its γ was lower in 9 of 10 metals, typically by 15%, and so further below measurement in 8. On r²SCAN's bands over a third of the high-spin oxides of Mn, Fe and Co didn't settle, and so got no values. On PBEsol's, the fluoride MnF₂'s gap is 2 to 4 eV too narrow. Quantum ESPRESSO gives the bands and U. TRIQS gives the orbitals and lattice sums, and w2dynamics the Monte Carlo, which TRIQS repeats. Our own scripts run the loop, fit the self-energy, and derive gaps, masses and γ."}, "notes": ["Its times may leave out other runs that it had begun."], "structure": {"cell": {"a": 10.089, "b": 11.576, "c": 14.145}, "sites": [["Cs", "4c", 0.0887, 0.25, 0.0505], ["Cs", "8d", 0.0521, 0.5107, 0.3224], ["Cu", "4c", 0.2118, 0.25, 0.4548], ["Cu", "4c", 0.2409, 0.25, 0.6268], ["I", "4c", 0.1593, 0.25, 0.7938], ["I", "4c", 0.2957, 0.25, 0.2841], ["I", "4c", 0.4615, 0.25, 0.0116], ["I", "8d", 0.1938, 0.5589, 0.0497]], "relaxed_in": "r²SCAN+rVV10", "starting_structure": "a measured one from the Crystallography Open Database"}, "notes_on_the_results": {"notes": ["In PBEsol without spin, the d shells of Cu1 and Cu2 have under 0.25 states in the nearest 1.5 eV of the filled bands or of the empty ones. That is this method's cut-off, so it finds no open shell to correlate."]}, "run_times": {"this_calculation": ["Quantum ESPRESSO, PBEsol ground state with its orbital projections (40 atoms): 12 min on 16 vCPUs (AMD EPYC)."]}}